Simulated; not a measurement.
{"formula": "AuSiAs", "space_group": "C2", "property": "second-order optical susceptibility", "method": {"name": "r²SCAN perturbation theory to third order, for the electrons at low frequency with the ions held", "program": "The DFT code, with our own scripts for the figures over directions", "known_error": "In our tests on CdTe, ZnGeP₂, GaAs and ZnO, whose gaps in r²SCAN are under 1.5 eV, the largest entries were 1.2, 1.2, 1.35 and 3.2 times those measured with infrared light (ZnO's by Zu et al., arXiv:2304.14532), and a smaller entry was far rougher."}, "notes": ["The response has local fields but no excitons, and keeps r²SCAN's own gap, which is about 1.0 eV on its k-mesh, though a mesh can miss the band edges.", "d is half of χ⁽²⁾, in Voigt's notation with x along a, y along b and z normal to both. Symmetry, and Kleinman's at low frequency, gives the entries that aren't listed, and all change sign in the inverted crystal.", "A powder's d is Kurtz and Perry's root mean square over orientations, which ignores phase matching. The largest d is a size, without its sign.", "The values leave out spin–orbit coupling."], "caution": "The crystal's structure or ground state is in some doubt; see the notes after the results.", "values": {"powder_d_pm_per_V": 145, "largest_d_with_pump_and_harmonic_polarised_alike_pm_per_V": 255, "light_polarised_for_that_d": "at θ = 37° from z and φ = 97° from x", "d_pm_per_V": {"d23": -209, "d16": 87.9, "d22": -50.0, "d14": 29.2}, "refractive_indices_for_light_polarised": {"at θ = 55° from z and φ = 0° from x": 3.544, "along b": 4.727, "at θ = 35° from z and φ = 180° from x": 4.743}, "miller_ratio_pm_per_V": 0.024}, "structure": {"cell": {"a": 7.409, "b": 6.152, "c": 6.238, "beta": 119.1}, "sites": [["Au", "4c", 0.2497, 0, 0.2624], ["Si", "4c", 0.1812, 0.8664, 0.5776], ["As", "4c", 0.1881, 0.618, 0.0882]], "relaxed_in": "r²SCAN", "starting_structure": "a guess, made by putting other elements into another crystal's structure, and relaxing or resizing it with learned potentials"}, "ground_state": {"method": "r²SCAN", "program": "dft", "energy_above_hull_meV_per_atom": 46, "magnetic_order": "none"}, "notes_on_the_results": {"notes": ["Miller's ratio is the powder's d over the cube of the mean linear susceptibility. The run bounds its own numerical error at 1.88 pm/V in an entry of d.", "The remaining notes are on the crystal's structure and ground state.", "The crystal lies 46 meV per atom above another structure of this formula, one from our own calculations in space group Cc.", "At its size, the gap in r²SCAN is typically 20 to 40% too narrow, by our tests, and can be under half the real one."]}, "run_times": {"this_property": ["r²SCAN DFPT Raman tensors and χ⁽²⁾ with their ground state (6 atoms, 100 k-points, 567-point k-mesh for the density and further k-points of its own for the field's response): 14 min on 16 vCPUs (AMD EPYC)."]}}